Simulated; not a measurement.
{"property": "capture of carriers at a defect's level", "host": "Hf₀.₅Zr₀.₅O₂ in hafnia's polar orthorhombic form, with Hf and Zr in alternate (001) planes", "formula": "HfZrO4", "space_group": "Pc", "defect": "Ta on a site of Hf next to an interstitial O", "symbol": "Ta_Hf–O_i", "level": "(-1/-2)", "series": ["Capture at the levels of Ta_Hf–O_i in Hf₀.₅Zr₀.₅O₂ in hafnia's polar orthorhombic form, with Hf and Zr in alternate (001) planes", "Capture at the (-1/-2) level of Ta_Hf in Hf₀.₅Zr₀.₅O₂ in hafnia's polar orthorhombic form, with Hf and Zr in alternate (001) planes, alone and with a neighbouring defect", "Capture at the (-1/-2) level of O_i in Hf₀.₅Zr₀.₅O₂ in hafnia's polar orthorhombic form, with Hf and Zr in alternate (001) planes, alone and with a neighbouring defect"], "method": "Every value is calculated by DFT, and not measured, in our plane-wave PAW DFT code. Each is under its method's name: the screened hybrid HSE06; DD-r²SCAN, which is r²SCAN with a share of 1/ε∞ = 0.205 of unscreened exact exchange; the middle-range hybrid HISS; or plain r²SCAN, whose gap is too narrow. The cell has 144 sites, on r²SCAN's lattice, with one mean-value k-point and smooth cutoffs centred on 510 eV (HSE06 and HISS) and 540 eV (DD-r²SCAN and r²SCAN). Each charge's start came from a search of many sites, shapes and spins in r²SCAN and HSE06, on an earlier build. HSE06 relaxed those starts. To find two states that a downhill path joins, one charge's structure is then given the other charge and relaxed. Each method relaxed both states at those spins, and followed each along the line through the minima, with closed shells kept unpolarised. Lower electronic states were searched for at both minima's structures, and not at the other points. The points take a looser SCF tolerance than the default, which moved a test's energy by under 0.2 meV. Where the carrier leaves its orbital on the defect, the difference of the two curves is extended as a straight line. Levels have Kumagai and Oba's correction (Phys. Rev. B 89, 195205), and count from that method's own band edges. The ions beyond the cell are added, as a second vibration that a point charge displaces, to the relaxation energies, Huang–Rhys factors, light, barriers and cross-sections. Cross-sections follow Alkauskas, Yan and Van de Walle (Phys. Rev. B 90, 075202), on each method's anharmonic curves. All take HSE06's electron–phonon coupling with the bands within 26 meV of the edge, uncorrected for the cell's charge, and a point charge's Sommerfeld factor at HSE06's harmonic mean mass. That analysis is by our own code. There is no spin–orbit coupling, dispersion term, vibrational entropy or narrowing of the gap by vibrations.", "lab_check": {"result": "This kind missed most of the marks that were set before it was compared with measurements. Only its levels passed. The figures are HSE06's, mostly for Si, Ge and GaN, and no gate oxide or silicon nitride was checked.", "levels": "Passed in HSE06 and DD-r²SCAN, and missed in the other two. 55 of 57 were found, and missed by 0.13 eV on average (10% of the gap), and by up to 0.67. DD-r²SCAN's missed by 0.13, HISS's by 0.18 and r²SCAN's by 0.28. Differences within a host missed by 0.14 eV, which is 90% of their mean size, though those over 0.2 eV had the right sign in 93% of pairs. The only three in oxides (Ga₂O₃ and ZnO) were all about 0.4 eV too shallow (34 to 71% of their depth). HSE06's gaps of GaN and AlN are 8% too narrow, and the other hybrids' 5 to 16% too wide. Oxides' gaps may be further off.", "relaxation_energies": "Missed. 20 were too large by 0.17 eV on average (53% of the measured mean), as an offset and not a factor, and the other hybrids' were larger still. In GaN about 0.07 eV of that comes from how the measured ones are defined. Changes within a host were good to 28%, and those over 0.1 eV had the right sign in 96% of pairs. Ten phonon energies were 37% too low, largely as they leave out the ions beyond the cell.", "light": "Missed. All 16 energies were too low, by 0.45 eV on average (17%; DD-r²SCAN's missed by 12% and HISS's by 11%) and by up to 1.3 in ZnO, though changes over 0.2 eV within a host all had the right sign. Ten widths in GaN were within 11% on average, but their order was unreliable.", "cross_sections": "Missed badly. 30 of 44 got a value. The 16 that release under three times their relaxation energy were off by a median factor of 10, and by up to 10⁵. The other 14 were off by a median factor of about 6,000, and by up to 10¹⁰ or more, nearly all too low, as were all 7 at attractive centres.", "barriers": "Missed. The cross-sections' own had a value for only 11, which missed by 0.02 eV on average, or as much as their size. Of the 16 classical barriers on the curves, 8 were under 0.1 eV, and the rest were 0.12 to 2.3 eV. So a high barrier or a small cross-section here doesn't show that the real capture is slow."}, "known_error": "A random sample, of 69 levels of 25 defects, was repeated in HSE06 in a cell about twice as large, at one k-point. In gaps over 2 eV the levels moved by 0.3% of the gap on average, the relaxation energies by 1.5% of their mean and the barriers by 5% of theirs. In narrower gaps those were 1.3%, 7% and 27%, the last mostly in a few cases. Cross-sections typically moved under twofold, but at worst by over 10⁵ (in Ge). By the later, fuller set of those repeats, about one in nine distances between the minima, and one in seven Huang–Rhys factors, moved by 10% or more. Searching 26 crossings in all coordinates changed their barriers by about 20% of their mean, and lowered 5 by over 0.1 eV. In a small cell, VASP's HSE06 repeated 172 sums of the two relaxation energies to 0.3% of their mean in the wider gaps, and to 0.5% in the narrower. In one more it ended in another electronic state, and was 55% higher. A barrier that rests on an extended curve is rough. Searching 61 defects again, with three times the random moves, found a lower state at 7 of their 183 stable charges (4%).", "definitions": "Q is the mass-weighted distance along the straight line from the higher charge's minimum (x = 0) to the lower's (x = 1). A charge's relaxation energy is its energy at the other's structure above its own minimum. Its phonon energy is from the cell's curvature along Q about that minimum, and its Huang–Rhys factor counts the phonons in its relaxation. A barrier on the curves is the least classical energy at which the two states meet, with the carrier at its band's edge. Tunnelling or a crossing off the line can make a real activation energy far lower, and a repulsive centre's field adds to it. Marcus's is (released − λ)²/4λ, for the mean relaxation energy λ, where the two are within twofold. A capture is inverted if it releases more than the final charge's relaxation energy. Light's energies are vertical ones, between the level and that band's edge. They're given where they lie in the gap and both charges keep the carrier on the defect, and don't show that it glows. A width is at half height, for a Gaussian. It takes one vibration along the line for all those in the cell, and so is narrower than they would give wherever soft and stiff ones both take part. A cross-section is for direct capture by many phonons alone, into one final structure, and is the coefficient over √(3kT/m), with the density-of-states mass. It leaves out capture through excited or hydrogen-like states, other vibrations, Auger capture and light, so a real one can be far larger. The carrier is taken to be in its band, though many oxides trap holes by themselves. A host's atom between the sites, with an empty site beside it, has sometimes just swung aside by about 1 Å, with its bonds whole. A small v is a vacancy.", "notes_with_values_in_HSE06_unless_they_name_another_method": ["In this host HSE06 traps a hole with no defect, about 0.35 eV from its band's edge. So a defect binds one only by as much as its level is deeper than that.", "Some of these results are doubtful; see the notes after them."], "band_gap_eV": {"HSE06": 5.62, "DD-r²SCAN": 6.33, "HISS": 6.49, "r²SCAN": 4.47}, "level_above_valence_band_eV": {"HSE06": 4.92, "DD-r²SCAN": 5.24, "HISS": 5.45, "r²SCAN": 4.19}, "distance_between_the_minima_u½Å": {"HSE06": 2.53, "DD-r²SCAN": 2.52, "HISS": 2.4, "r²SCAN": 2.45}, "longest_move_of_an_atom_Å": {"HSE06": 0.16, "DD-r²SCAN": 0.16, "HISS": 0.16, "r²SCAN": 0.16}, "part_of_each_relaxation_energy_from_ions_beyond_the_cell_eV": 0.29, "states": [{"charge": -1, "net_spin_μB": 0, "structure_in_HSE06": "One Ta lies on a 7-fold site of Hf, with 8 O at 1.95 to 2.30 Å. One O lies between the sites, with 1 Ta at 2.03 Å, 2 Zr at 2.08 to 2.11 Å and 5 O at 2.29 to 2.54 Å. Those two atoms are 2.03 Å apart. Of the host's other atoms, these have drawn together: Hf–O from 3.28 to 2.21 Å.", "relaxation_energy_eV": {"HSE06": 0.93, "DD-r²SCAN": 0.97, "HISS": 1.01, "r²SCAN": 0.85}, "phonon_energy_meV": {"HSE06": 30, "DD-r²SCAN": 31, "HISS": 33, "r²SCAN": 28}, "Huang_Rhys_factor": {"HSE06": 25.0, "DD-r²SCAN": 26.0, "HISS": 26.0, "r²SCAN": 23.0}}, {"charge": -2, "net_spin_μB": 1, "structure_in_HSE06": "One Ta lies on a 7-fold site of Hf, with 8 O at 2.02 to 2.35 Å. One O lies between the sites, with 1 Ta at 2.02 Å, 3 Zr at 2.11 to 2.80 Å and 6 O at 2.29 to 2.71 Å. Those two atoms are 2.02 Å apart. Of the host's other atoms, these have drawn together: Hf–O from 3.28 to 2.24 Å.", "relaxation_is_a_rough_one_from_an_extended_curve_in": "r²SCAN", "relaxation_energy_eV": {"HSE06": 0.93, "DD-r²SCAN": 0.98, "HISS": 1.04, "r²SCAN": 0.75}, "phonon_energy_meV": {"HSE06": 30, "DD-r²SCAN": 31, "HISS": 34, "r²SCAN": 28}, "Huang_Rhys_factor": {"HSE06": 25.0, "DD-r²SCAN": 26.0, "HISS": 26.0, "r²SCAN": 20.0}}], "electron_capture": {"reaction": "Ta_Hf–O_i(-1) + e⁻ → Ta_Hf–O_i(-2)", "centre": "repulsive", "energy_released_eV": {"HSE06": 0.7, "DD-r²SCAN": 1.09, "HISS": 1.05, "r²SCAN": 0.27}, "barrier_rests_on_an_extended_curve_in": "DD-r²SCAN", "barrier_on_the_curves_eV": {"HSE06": 0.02, "DD-r²SCAN": 0.0, "HISS": 0.0, "r²SCAN": 0.09}, "Marcus's_barrier_eV": {"HSE06": 0.01, "DD-r²SCAN": 0.0, "HISS": 0.0, "r²SCAN": 0.09}, "emitted_light_eV": {"DD-r²SCAN": 0.11}, "absorbed_light_that_frees_the_carrier_eV": {"HSE06": 1.63, "DD-r²SCAN": 2.07, "HISS": 2.06, "r²SCAN": 1.12}, "direct_multiphonon_cross_section_at_300_K_cm²": {"HSE06": 3.4e-17, "DD-r²SCAN": 5.7e-17, "HISS": 5.2e-17, "r²SCAN": 2.2e-18}, "its_range_among_the_hybrids_in_decades": 0.2, "in_HSE06": {"coupling_eV_per_u½Å": 0.015, "coupling_taken_at": "Ta_Hf–O_i(-2)", "Sommerfeld_factor_at_300_K": 0.015, "coefficient_at_300_K_cm³_per_s": 2.9e-10, "cross_section_cm²": {"150 K": 1.1e-17, "450 K": 5.3e-17}, "its_activation_energy_near_300_K_eV": 0.03}}, "hole_capture": {"reaction": "Ta_Hf–O_i(-2) + h⁺ → Ta_Hf–O_i(-1)", "centre": "attractive", "energy_released_eV": {"HSE06": 4.92, "DD-r²SCAN": 5.24, "HISS": 5.45, "r²SCAN": 4.19}, "barrier_on_the_curves_eV": {"HSE06": "over 2.5", "DD-r²SCAN": "over 2.5", "HISS": "over 2.5", "r²SCAN": "over 2.5"}, "Marcus's_barrier_eV": {"HSE06": "over 2.5", "DD-r²SCAN": "over 2.5", "HISS": "over 2.5", "r²SCAN": "over 2.5"}, "emitted_light_eV": {"HSE06": 3.98, "DD-r²SCAN": 4.27, "HISS": 4.43, "r²SCAN": 3.35}, "its_width_at_0_K_eV": {"HSE06": 0.48, "DD-r²SCAN": 0.49, "HISS": 0.51, "r²SCAN": 0.47}, "absorbed_light_that_frees_the_carrier_eV": {"DD-r²SCAN": 6.22, "HISS": 6.48}, "doubts_on_the_cross_section": "In HSE06 the capture releases over three times its relaxation energy, where one vibration gives far too little, and other routes usually take over. An attractive centre often captures much faster through its hydrogen-like states.", "direct_multiphonon_cross_section_at_300_K_cm²": {"HSE06": "under 1e-24", "DD-r²SCAN": "under 1e-24", "HISS": "under 1e-24", "r²SCAN": "under 1e-24"}, "in_HSE06": {"coupling_eV_per_u½Å": 0.0046, "coupling_taken_at": "Ta_Hf–O_i(-1)", "Sommerfeld_factor_at_300_K": 18.0}}, "agreement_between_methods": {"the_level_lies": {"in the gap's upper half": "HSE06, DD-r²SCAN, HISS and r²SCAN"}, "the_lower_barrier_on_the_curves_is": {"the electron's": "HSE06, DD-r²SCAN, HISS and r²SCAN"}, "the_electron's_capture_is": {"not inverted": "HSE06 and r²SCAN", "inverted": "DD-r²SCAN and HISS"}, "the_hole's_capture_is": {"inverted": "HSE06, DD-r²SCAN, HISS and r²SCAN"}, "range_of_λ_among_the_hybrids_as_percent_of_its_mean": 10}, "atoms_in_HSE06": {"orbital_that_takes_the_carrier": "By Löwdin's projections at x = 0.5 and one k-point, which can make like atoms differ, it has 72% on Ta1 (mostly d), and 1% on the half of the atoms that is furthest from the defect.", "bonds_and_near_distances_that_change_most_Å_from_-1_to_-2": ["Zr2–O2 2.390 → 2.163", "O11–Zr2 2.452 → 2.655", "Zr3–O1 2.977 → 2.805", "O3–Zr4 2.979 → 3.135", "Zr1–O8 2.624 → 2.478", "O2–Ta1 1.948 → 2.091"], "columns": "atom | place at x = 0, in Å from the defect's middle | move to x = 1, in Å | moments at x = 0 and 1, in μB | Bader charges likewise", "nearest_atoms": ["O1 | 0.09 0.26 -0.98 | -0.10 -0.12 -0.01 | 0.00 0.00 | -1.27 -1.28", "Ta1 | -0.09 -0.26 0.98 | -0.01 -0.06 0.00 | 0.00 0.72 | 3.09 2.66", "O2 | -1.04 1.42 0.68 | -0.01 0.09 -0.09 | 0.00 0.03 | -1.31 -1.34", "O3 | 1.74 0.56 0.70 | 0.02 0.07 -0.14 | 0.00 0.03 | -1.34 -1.35", "Zr1 | 2.06 -0.27 -1.41 | -0.04 0.03 0.00 | 0.00 0.01 | 2.71 2.71", "O4 | -1.47 -1.23 2.22 | -0.08 0.00 0.07 | 0.00 0.03 | -1.37 -1.38", "Zr2 | -0.41 2.24 -1.47 | -0.06 -0.07 0.09 | 0.00 0.01 | 2.73 2.72", "O5 | 0.31 0.66 2.85 | 0.01 0.00 -0.02 | 0.00 0.00 | -1.34 -1.35", "O6 | 0.91 -1.80 -0.14 | 0.07 -0.05 -0.04 | 0.00 0.02 | -1.36 -1.36", "O7 | 1.07 -1.64 2.28 | 0.00 -0.03 0.01 | 0.00 0.02 | -1.36 -1.37", "O8 | 0.61 1.25 -2.97 | 0.06 -0.03 0.09 | 0.00 0.00 | -1.34 -1.35", "O9 | -1.76 -1.30 -0.22 | -0.07 -0.06 0.00 | 0.00 0.01 | -1.36 -1.36", "O10 | 1.09 -1.55 -2.78 | 0.00 -0.01 -0.02 | 0.00 0.00 | -1.40 -1.40", "Zr3 | -0.50 -2.61 -1.51 | 0.00 0.03 0.03 | 0.00 0.02 | 2.74 2.73", "Zr4 | 2.13 -0.28 3.54 | -0.01 -0.01 0.00 | 0.00 0.01 | 2.74 2.73", "O11 | 1.18 3.60 -2.75 | 0.05 0.03 -0.06 | 0.00 0.00 | -1.35 -1.35"]}, "curves_in_HSE06": {"columns": "x | Q in u½Å | the cell's energy in eV above its own minimum, of Ta_Hf–O_i(-1) | of Ta_Hf–O_i(-2). Brackets mark a point that the curve leaves out, as one charge's electrons are changing their state there or before it, and a dash one that wasn't obtained.", "points": ["-1.81 | -4.59 | 2.631 | –", "-1.37 | -3.47 | 1.424 | –", "-0.93 | -2.35 | 0.618 | –", "-0.46 | -1.17 | 0.147 | (0.985)", "0.00 | 0.00 | 0.000 | 0.644", "0.25 | 0.63 | 0.041 | 0.372", "0.50 | 1.27 | 0.163 | 0.169", "0.75 | 1.90 | 0.365 | 0.043", "1.00 | 2.53 | 0.648 | 0.000", "1.45 | 3.68 | 1.379 | 0.151", "1.89 | 4.79 | 2.395 | 0.622", "2.31 | 5.86 | 3.700 | 1.429", "2.72 | 6.90 | 5.372 | 2.638"]}, "host_crystal": {"primitive_cell_Å": ["0.0000 5.0511 0.0000", "-0.0077 0.0000 5.0781", "5.2654 0.0000 -0.0080"], "supercell_matrix": [[-2, 1, -1], [1, -2, -1], [-1, -2, 1]], "nearest_image_Å": 12.5, "means_over_directions_in_r²SCAN": {"optical_permittivity": 4.88, "static_permittivity": 23.6, "mean_longitudinal_optical_phonon_meV": 83}, "masses_of_one_band_and_valley_in_HSE06": {"electron": {"density_of_states": 1.8, "harmonic_mean": 1.8}, "hole": {"density_of_states": 2.5, "harmonic_mean": 1.7}}}, "notes_on_the_results": {"notes_with_values_in_HSE06_unless_they_name_another_method": ["This Ta_Hf–O_i(-2) lies 0.02 eV above the lowest that was found at that charge. The level between the two charges' lowest states is at 4.89 eV from the valence band's edge."]}, "run_times": ["HSE06 relaxation and search for lower electronic states in our DFT code, 3 runs (145 atoms): 31 to 39 s each on one H100.", "HSE06 in our DFT code: both charges' relaxations, the points of both curves, and the searches for lower electronic states (145 atoms): 244 s on one H100.", "HSE06 relaxation of the perfect supercell, and band edges in the primitive cell, in our DFT code (144 atoms): 24 s on one H200.", "HSE06 electron–phonon couplings with the band edges in our DFT code (145 atoms): 152 s on one H100.", "DD-r²SCAN in our DFT code: both charges' relaxations, the points of both curves, and the searches for lower electronic states (145 atoms): 243 s on one H100.", "DD-r²SCAN relaxation of the perfect supercell, and band edges in the primitive cell, in our DFT code (144 atoms): 24 s on one H200.", "HISS in our DFT code: both charges' relaxations, the points of both curves, and the searches for lower electronic states (145 atoms): 299 s on one H100.", "HISS relaxation of the perfect supercell, and band edges in the primitive cell, in our DFT code (144 atoms): 34 s on one H200.", "r²SCAN in our DFT code: both charges' relaxations, the points of both curves, and the searches for lower electronic states (145 atoms): 848 s on 32 vCPUs (Intel Xeon 6975P-C).", "r²SCAN relaxation of the perfect supercell, and band edges in the primitive cell, in our DFT code (144 atoms): 17 s on 32 vCPUs (AMD EPYC)."]}